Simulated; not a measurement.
{"formula": "NaLiCO3", "space_group": "P-6", "property": "band gap under pressure", "method": {"name": "r²SCAN, from cells of slightly less and more volume with the shape and atoms relaxed, at 0 K", "program": "dft", "known_error": "In our tests of r²SCAN on nine mostly stiff crystals without moments, the gap's dE/d ln V was on average 1.0 eV from the measured one and its dE/dP 7 meV per GPa, though a soft crystal's error per GPa can be many times that."}, "notes": ["The remaining notes are on the crystal's structure and ground state.", "The gap in r²SCAN is typically 20 to 30% too narrow, by our tests."], "caution": "Some of these results are doubtful; see the notes after them.", "structure": {"cell": {"a": 14.302, "c": 3.28}, "sites": [["Na", "3j", 0.077, 0.2175, 0], ["Na", "3j", 0.1077, 0.5358, 0], ["Na", "3j", 0.4526, 0.2127, 0], ["Li", "3k", 0.2093, 0.7685, 0.5], ["Li", "3k", 0.2275, 0.1413, 0.5], ["Li", "3k", 0.5126, 0.414, 0.5], ["C", "1b", 0, 0, 0.5], ["C", "1d", "1/3", "2/3", 0.5], ["C", "1f", "2/3", "1/3", 0.5], ["C", "3j", 0.0151, 0.6804, 0], ["C", "3k", 0.3421, 0.0119, 0.5], ["O", "3j", 0.1165, 0.7107, 0], ["O", "3j", 0.2493, 0.233, 0], ["O", "3j", 0.4213, 0.3659, 0], ["O", "3k", 0.0813, 0.3376, 0.5], ["O", "3k", 0.0938, 0.0081, 0.5], ["O", "3k", 0.2403, 0.5799, 0.5], ["O", "3k", 0.3351, 0.0983, 0.5], ["O", "3k", 0.4355, 0.019, 0.5], ["O", "3k", 0.5722, 0.3232, 0.5]], "relaxed_in": "r²SCAN", "starting_structure": "a calculated one from the Materials Project"}, "values": {"gap_slope_with_pressure_meV_per_GPa": 99.1, "gap_slope_with_log_volume_eV": -5.09, "least_direct_gap_slope_with_log_volume_eV": -5.45, "hydrostatic_bulk_modulus_GPa": 51.3}, "ground_state": {"method": "r²SCAN", "program": "dft", "energy_above_hull_meV_per_atom": 0, "band_gap_eV": 5.27, "magnetic_order": "none"}, "notes_on_the_results": {"notes": ["With 2% less and more volume (steps of 0.02 in ln V), and the shape and atoms relaxed, the pressure changes by +1.06 and −0.99 GPa, which is a bulk modulus of 51.3 GPa. Each 1% of volume changes a by 0.22% and c by 0.55%.", "The r²SCAN gap changes by +103 meV when squeezed and by −101 meV when stretched, so dE/d ln V is −5.09 eV and dE/dP is 99.1 meV per GPa.", "The least direct gap changes by +111 meV when squeezed and by −107 meV when stretched, so its dE/d ln V is −5.45 eV and its dE/dP is 106.3 meV per GPa.", "Its elastic constants didn't settle whether the structure is mechanically stable, and these results are for it with its symmetry kept."]}, "run_times": {"this_property": ["r²SCAN relaxation in a fixed cell, 7 runs (54 atoms, 99 k-points): from 20 s (2 steps) to 99 s (6 steps) on 16 vCPUs, summing to 4.7 min.", "r²SCAN single point with band energies, 3 runs (54 atoms, 28 k-points, bands at 23 k-points): 11 to 31 s each on 16 vCPUs, summing to 72 s.", "Together these used 95 vCPU-minutes."]}}